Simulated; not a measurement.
{"formula": "MnFe3Al4", "space_group": "P4/mmm", "property": "electric field gradients and quadrupole couplings", "method": {"name": "r²SCAN", "program": "dft", "known_error": "In our tests on 74 crystals, none a known magnet or with a U, 83 quadrupole couplings lay typically 10% from the measured ones, but small ones can be far off, and in four salts with nearly degenerate d orbitals Fe's Mössbauer splittings were mostly 1.6 to 3 times too large."}, "notes": ["The gradients are for atoms at rest. Vzz is the tensor's principal value of largest size. A coupling is the size of eQVzz/h, for the isotope's tabulated quadrupole moment Q (Stone, IAEA, INDC(NDS)-0833, 2021). A site's number counts its element's sites in the structure's order.", "The gradients are those of the magnetic state, whose order, uneven filling of the orbitals or slight distortion can give a site a gradient or an asymmetry that the structure's symmetry forbids. Where it makes a site's atoms differ, the largest is given. An NQR line leaves out the hyperfine field of that order, which would split it.", "The remaining notes are on the crystal's structure and ground state.", "r²SCAN puts the magnetic metals Cr, Fe and Co too low in energy beside many of their compounds, so one that has been made can seem unstable, most of all where that element is among its competing phases.", "r²SCAN can give a metal moments that are too large, or that the real one lacks, and can choose the wrong order."], "caution": "Some of these results are doubtful; see the notes after them.", "structure": {"cell": {"a": 2.65, "c": 14.861}, "sites": [["Mn", "1a", 0, 0, 0], ["Fe", "1b", 0, 0, 0.5], ["Fe", "2g", 0, 0, 0.2514], ["Al", "2h", 0.5, 0.5, 0.1265], ["Al", "2h", 0.5, 0.5, 0.3753]], "relaxed_in": "r²SCAN", "starting_structure": "a calculated one from the Alexandria database"}, "values": {"sites": {"Mn": {"Vzz_1e21_V_per_m2": 5.32, "asymmetry": 0.0, "isotope": "55Mn", "quadrupole_coupling_size_MHz": 42.4, "highest_NQR_line_MHz": 12.7}, "Fe1": {"Vzz_1e21_V_per_m2": 0.97, "asymmetry": 0.0}, "Fe2": {"Vzz_1e21_V_per_m2": 1.26, "asymmetry": 0.0}, "Al1": {"Vzz_1e21_V_per_m2": -0.93, "asymmetry": 0.0, "Vzz_axis": "along c", "isotope": "27Al", "quadrupole_coupling_size_MHz": 3.29, "highest_NQR_line_MHz": 0.986}, "Al2": {"Vzz_1e21_V_per_m2": -1.03, "asymmetry": 0.0, "Vzz_axis": "along c", "isotope": "27Al", "quadrupole_coupling_size_MHz": 3.66, "highest_NQR_line_MHz": 1.1}}}, "ground_state": {"method": "r²SCAN", "program": "dft", "energy_above_hull_meV_per_atom": 13, "magnetic_order": "ferrimagnetic"}, "notes_on_the_results": {"notes": ["By Löwdin's projections, Al1's p orbital along the axis of Vzz holds 0.97 electrons, and the two across it 0.80 each on average; Al2's p orbital along the axis of Vzz holds 0.98 electrons, and the two across it 0.80 each on average. These counts move charge from anions to cations, so they compare only between sites with like neighbours, and to about 0.03 electron. In our tests an imbalance of under 0.2 electron followed the gradient poorly.", "At Mn, Fe1 and Fe2, a coarser mesh of k-points may change the gradient by up to a quarter, or by 0.04 × 10²¹ V/m² where it is small.", "The remaining notes are on the crystal's structure and ground state.", "The crystal's relaxation moved far from the starting structure."]}, "run_times": {"this_property": ["r²SCAN single point with electric field gradients, 2 runs (8 atoms, spin-polarised): 15 s (1,734 k-points) and 40 s (3,872 k-points) on 16 vCPUs (AMD EPYC).", "r²SCAN single point (8 atoms, 900 k-points, spin-polarised): 50 s on 4 vCPUs (AMD EPYC).", "Together these used 18 vCPU-minutes."]}}